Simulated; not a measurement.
{"series": "Capture at the levels of Al_C–Sn_C in diamond", "what_changes": "the charge", "about": "These values are gathered from the members' own records, and the series may have further members that aren't given here. A pair of members is compared in the methods that have both. The methods disagree on it if two put it in opposite orders, each by more than any stated margin, and it's otherwise too close to tell if one is within that margin. Signs are counted likewise. A percentage is null where the mean size is within the margin. Agreement between methods doesn't show that they're right.", "quantities": [{"quantity": "the level above the valence band, in eV", "methods_and_checks": ["DFT, in supercells of 120 to 224 sites, with the screened hybrid HSE06, r²SCAN with 1/ε∞ of exact exchange (DD-r²SCAN), the middle-range hybrid HISS and plain r²SCAN. Each has its own band edges and its own curves, along the line between the two charges' minima. A small v is a vacancy. HSE06's levels passed their lab check, missing 55 measured ones, mostly in Si, Ge and GaN, by 0.13 eV on average (10% of the gap), while HISS's and r²SCAN's failed it. HSE06's differences within a host missed by 0.14 eV, nearly their own mean size, its only three in oxides were about 0.4 eV too shallow, and no gate oxide or silicon nitride was checked."], "members": [{"member": "(+1/0)", "note": "Its own record has further notes. In Al_C–Sn_C(+1), Al has left its site. In Al_C–Sn_C(0), Al has left its site.", "HSE06": 3.31, "DD-r²SCAN": 3.34, "HISS": 3.67, "r²SCAN": 2.69}, {"member": "(0/-1)", "note": "Its own record has further notes. In Al_C–Sn_C(0), Al has left its site. In Al_C–Sn_C(-1), Al has left its site.", "HSE06": 3.55, "DD-r²SCAN": 3.75, "HISS": 3.93, "r²SCAN": 3.11}], "agreement": {"margin": 0.03, "all methods": {"on_each_member's_sign": {"agree": 2, "disagree": 0}, "on_each_pair's_order": {"disagree": 0}}, "DD-r²SCAN against HSE06": {"on_each_member's_sign": {"agree": 2, "disagree": 0}, "on_each_pair's_order": {"disagree": 0}, "mean_difference": 0.115, "mean_absolute_difference_as_percent_of_the_mean_size": 3.4, "mean_absolute_difference_in_changes_between_members_as_percent_of_their_mean_size": 70.8}, "HISS against HSE06": {"on_each_member's_sign": {"agree": 2, "disagree": 0}, "on_each_pair's_order": {"disagree": 0}, "mean_difference": 0.37, "mean_absolute_difference_as_percent_of_the_mean_size": 10.8, "mean_absolute_difference_in_changes_between_members_as_percent_of_their_mean_size": 8.3}, "r²SCAN against HSE06": {"on_each_member's_sign": {"agree": 2, "disagree": 0}, "on_each_pair's_order": {"disagree": 0}, "mean_difference": -0.53, "mean_absolute_difference_as_percent_of_the_mean_size": 15.5, "mean_absolute_difference_in_changes_between_members_as_percent_of_their_mean_size": 75.0}}}, {"quantity": "the mean of the two charges' relaxation energies, in eV", "methods_and_checks": ["DFT, in supercells of 120 to 224 sites, with the screened hybrid HSE06, r²SCAN with 1/ε∞ of exact exchange (DD-r²SCAN), the middle-range hybrid HISS and plain r²SCAN. Each has its own band edges and its own curves, along the line between the two charges' minima. A small v is a vacancy. These missed their lab check: 20 in HSE06, mostly in GaN, were too large by 0.17 eV on average (53% of their mean), as an offset and not a factor, though changes within a host were good to 28%."], "members": [{"member": "(+1/0)", "note": "Its own record has further notes. In Al_C–Sn_C(+1), Al has left its site. In Al_C–Sn_C(0), Al has left its site.", "HSE06": 1.3, "DD-r²SCAN": 1.37, "HISS": 1.46, "r²SCAN": 1.25}, {"member": "(0/-1)", "note": "Its own record has further notes. In Al_C–Sn_C(0), Al has left its site. In Al_C–Sn_C(-1), Al has left its site.", "HSE06": 0.47, "DD-r²SCAN": 0.49, "HISS": 0.54, "r²SCAN": 0.42}], "agreement": {"margin": 0.03, "all methods": {"on_each_member's_sign": {"agree": 2, "disagree": 0}, "on_each_pair's_order": {"disagree": 0}}, "DD-r²SCAN against HSE06": {"on_each_member's_sign": {"agree": 2, "disagree": 0}, "on_each_pair's_order": {"disagree": 0}, "mean_difference": 0.045, "mean_absolute_difference_as_percent_of_the_mean_size": 5.1, "mean_absolute_difference_in_changes_between_members_as_percent_of_their_mean_size": 6.0}, "HISS against HSE06": {"on_each_member's_sign": {"agree": 2, "disagree": 0}, "on_each_pair's_order": {"disagree": 0}, "mean_difference": 0.115, "mean_absolute_difference_as_percent_of_the_mean_size": 13.0, "mean_absolute_difference_in_changes_between_members_as_percent_of_their_mean_size": 10.8}, "r²SCAN against HSE06": {"on_each_member's_sign": {"agree": 2, "disagree": 0}, "on_each_pair's_order": {"disagree": 0}, "mean_difference": -0.05, "mean_absolute_difference_as_percent_of_the_mean_size": 5.6, "mean_absolute_difference_in_changes_between_members_as_percent_of_their_mean_size": 0.0}}}, {"quantity": "the classical barrier to capturing an electron, in eV, where the level is in the gap and the curves give one under 2.5", "methods_and_checks": ["DFT, in supercells of 120 to 224 sites, with the screened hybrid HSE06, r²SCAN with 1/ε∞ of exact exchange (DD-r²SCAN), the middle-range hybrid HISS and plain r²SCAN. Each has its own band edges and its own curves, along the line between the two charges' minima. A small v is a vacancy. These missed their lab check: half of 16 in HSE06 were 0.12 to 2.3 eV where the measured activation energy is under 0.09, so a high one doesn't show that the real capture is slow."], "members": [{"member": "(+1/0)", "note": "Its own record has further notes. In Al_C–Sn_C(+1), Al has left its site. In Al_C–Sn_C(0), Al has left its site. HSE06's, DD-r²SCAN's, HISS's and r²SCAN's rest on an extended curve.", "HSE06": 0.0, "DD-r²SCAN": 0.0, "HISS": 0.0, "r²SCAN": 0.01}, {"member": "(0/-1)", "note": "Its own record has further notes. In Al_C–Sn_C(0), Al has left its site. In Al_C–Sn_C(-1), Al has left its site. HSE06's, DD-r²SCAN's, HISS's and r²SCAN's rest on an extended curve."}]}]}